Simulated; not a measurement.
{"formula": "MgCu4Bi", "space_group": "F-43m", "property": "Bader charges", "method": {"name": "r²SCAN, with Bader's analysis of the density", "program": "our DFT code", "known_error": "In our tests on over 100 crystals, our DFT code's and VASP's mean charges of an element differed by 0.01 e in the median, and by about 0.3 e at most, in perchlorates, where our DFT code's match a calculation with all the electrons."}, "notes": ["A Bader charge is not an oxidation state: in a salt it's usually smaller, and in an alloy it also counts how the atoms share the space.", "Our own script averages the atoms' charges, and gives any maximum of the density on a bond between two like atoms of a non-metal or metalloid to those atoms.", "Electrons between the atoms, as in an electride, count as an atom's unless the density has a maximum there.", "The values leave out spin–orbit coupling."], "structure": {"cell": {"a": 7.158}, "sites": [["Mg", "4a", 0, 0, 0], ["Cu", "16e", 0.6261, 0.6261, 0.6261], ["Bi", "4c", 0.25, 0.25, 0.25]], "relaxed_in": "r²SCAN", "starting_structure": "a calculated one from the Alexandria database"}, "values": {"mean_charges_e": {"Mg": 1.58, "Cu": -0.34, "Bi": -0.24}, "mean_basin_volumes_Å3": {"Mg": 6.2, "Cu": 15.0, "Bi": 25.6}}, "ground_state": {"method": "r²SCAN", "program": "our DFT code", "energy_above_hull_meV_per_atom": 102, "magnetic_order": "none"}, "run_times": {"this_property": ["Our DFT code, r²SCAN single point with Bader charges (6 atoms, 1,024 k-points): 21 s on 4 vCPUs (Intel Xeon)."]}}